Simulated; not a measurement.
{"formula": "MgCd7O8", "space_group": "P3m1", "property": "point defect", "of": {"defect": "Cl on O's site", "site": ["O", "1b", "1/3", "2/3", 0.8873]}, "method": {"name": "HSE06 supercell at one k-point, with the atoms held where r²SCAN left them after a search in PBEsol, and corrected for its size", "program": "VASP 6.6.1, with our DFT code for the band gap and the permittivities, and pydefect 0.10.1 for the correction"}, "notes": ["Only the nearest neighbours are listed, so longer bonds may be left out.", "A shallow level's depth isn't the hybrid's own, since the model takes its mass and permittivity from the study in r²SCAN.", "The remaining notes are on the crystal's structure and ground state.", "The gap of an oxide of Zn, Cd, In or tetravalent Sn in r²SCAN is often half the real one."], "caution": "Some of these results are doubtful; see the notes after them.", "values": {"host_band_gap_eV": 1.46, "stable_charges": [1, 0], "transition_levels": [{"charges": "+1/0", "above_valence_band_eV": 1.44, "below_conduction_band_eV": 0.02, "kind": "shallow donor"}]}, "structure": {"cell": {"a": 7.184, "c": 5.597}, "sites": [["Mg", "1a", 0, 0, 0], ["Cd", "1b", "1/3", "2/3", 0.4919], ["Cd", "3d", 0.5026, 0.4974, 0.9916], ["Cd", "3d", 0.8376, 0.1624, 0.498], ["O", "1a", 0, 0, 0.3512], ["O", "1b", "1/3", "2/3", 0.8873], ["O", "3d", 0.5019, 0.4981, 0.3877], ["O", "3d", 0.8464, 0.1536, 0.8947]], "relaxed_in": "r²SCAN", "starting_structure": "a calculated one, made by putting other elements into a structure from the Materials Project or the Crystallography Open Database and relaxing it with the learned potential PET-OMat"}, "ground_state": {"method": "r²SCAN", "program": "our DFT code", "energy_above_hull_meV_per_atom": 89, "magnetic_order": "none"}, "notes_on_the_results": {"notes": ["Charges from +1 to −1 were calculated, in a supercell of 96 atoms whose images lie 11.2 Å apart. There, at one mean-value k-point, away from Γ, VASP relaxed twelve defect structures with PBEsol, and then, with r²SCAN, the best at each charge that the defect held. A relaxation stops, often at its first step in the second functional, once it is predicted to gain under 4 meV more in the first or 8 meV in the second, and that gain is counted. One that runs out of steps may have up to 50 meV left. The size correction (after Kumagai and Oba) uses a static permittivity of 9.7 to 11.0 by axis, from our DFT code's perturbation theory with r²SCAN. That functional gives this crystal a direct gap of only 0.51 eV, so the permittivity is a rough one, from a coarse k-mesh that avoids the points of high symmetry. Of three sites it is on the one that is lowest at a charge of +1, by 0.10 and 0.38 eV in PBEsol. Its other charges were started only there, and on another site its levels may differ. Of the four sites that O has, only three were calculated.", "VASP then ran HSE06 on two of the defect's structures and on the perfect cell, with the atoms held. Those are the states that were stable in r²SCAN or might become so, and the hybrid hasn't tested any other charge. The valence-band top is the perfect cell's highest level, moved by r²SCAN's step from its k-point to the true top, and the gap of 1.5 eV is HSE06's by our DFT code.", "As the Fermi level rises through the gap, the defect's charge goes from +1 to 0. (+1/0) is shallow: no deeper state of its electron was found, and a hydrogen-like model with a calculated band mass of 0.15 free-electron masses binds it by roughly 0.02 eV. No negative state was found to be stable in the gap.", "Counting from the valence-band top, the study from r²SCAN's energies, in the same gap, has (+1/0) shallow, about 0.02 eV from the conduction-band bottom by a hydrogen-like model.", "At a charge of +1, it has 4 Cd at 2.60 to 2.69 Å, where O had 4 Cd at 2.19 to 2.21 Å.", "In HSE06 some of the charge is in a band at a charge of 0, so that state is left out.", "At a charge of −1 the extra electrons spread widely from each of the search's usual starting structures that settled in PBEsol, whose conduction band lies too low. So four distorted starting structures were relaxed again at a k-point where that band lies 0.93 eV higher. None gave a settled structure with those electrons localised in the gap. A DX centre isn't ruled out.", "These further numbers aren't settled. A state at a charge of 0 isn't counted, since some of the charge is in a band. If it is counted, then by HSE06's own states, at +1 and 0, (+1/0) lies 0.44 eV inside the conduction band. The energy of so spread an electron depends on the cell. At its one k-point, the perfect crystal's lowest empty level lies 0.68 eV above the conduction-band bottom, and the electron gains up to 0.09 eV by exchange with itself."], "on_the_method": {"known_error": "Twenty donors' levels were 0.13 eV from measured ones on average, but the eight deeper than 0.1 eV were 0.3 off and the worst 1.2."}}, "run_times": {"this_property": ["Our DFT code, r²SCAN single point (16 atoms, 48 k-points): 10 s on 4 vCPUs (Intel Xeon).", "Our DFT code, HSE06 single point (16 atoms, 80 k-points): 66 s on 16 vCPUs (AMD EPYC).", "Our DFT code, r²SCAN single point with band energies (16 atoms, 96 k-points, bands at 4 k-points): 20 s on 4 vCPUs (AMD EPYC).", "Our DFT code, r²SCAN DFPT permittivity and Born charges with their ground state (16 atoms, 36 k-points): 3.5 min on 16 vCPUs (AMD EPYC).", "Our DFT code, r²SCAN DFPT Γ-point phonons with their ground state (16 atoms, 36 k-points): 27 min on 16 vCPUs (AMD EPYC).", "pydefect, finite-size charge corrections, 12 runs: 2 to 4 s each on 4 vCPUs, summing to 35 s.", "Its runs, timed or not, include those on the perfect crystal, and the semilocal search for the defect's structures."]}}